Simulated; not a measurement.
{"formula": "Mg3Sb", "space_group": "I4/mmm", "property": "orbital make-up of the electronic states", "method": {"name": "r²SCAN, with Löwdin's projections of the states", "program": "our DFT code", "known_error": "In our tests on 61 crystals, our DFT code and VASP agreed within 0.05 eV on a centre and 1 point on a share nine times in ten, but another choice of orbitals often changes a share by 10 to 60% of itself, and typically moves a centre by 0.1 eV, or by 0.3 for an early metal's d and 0.7 for a metal's p."}, "notes": ["Our DFT code projects the states on free atoms' orbitals, made orthogonal by Löwdin's method, and our own script averages over energy, so counts and shares are approximate.", "A shell's centre is the mean energy of the middle 80% of its filled states, over all its element's atoms, and its marks are the means around their 10% and 90% points. Its count includes its share of the bonds, so a formally empty shell has one too.", "Energies are from the Fermi level, and states are counted down to −17 eV. A shell may have gaps between its marks, so its centre is a mean and needn't be a level. Weight in a distant band can pull a mark far out, and the centre too.", "Densities of states are of both spins, and are converged to about 5%, except beside narrow peaks and in dips. Those at the Fermi level are averaged over about 0.1 eV, so beside a steep edge they take in its tail.", "These states are calculated without spin–orbit coupling, which would split Sb 5p."], "caution": "Some of these results are doubtful; see the notes after them.", "values": {"filled_shells": {"Sb 5s": {"electrons_per_atom": 1.9, "centre_eV": -9.74, "lower_mark_eV": -10.7, "upper_mark_eV": -5.0}, "Sb 5p": {"electrons_per_atom": 4.7, "centre_eV": -3.28, "lower_mark_eV": -5.5, "upper_mark_eV": -1.1}}, "states_at_the_fermi_level_per_eV_per_atom": 0.3, "mean_states_per_eV_per_atom_in_ranges_from_the_fermi_level": {"−1.5 to 0 eV": 0.34, "−0.3 to 0 eV": 0.32, "0 to 0.3 eV": 0.34, "0 to 1.5 eV": 0.34}, "shares_at_the_fermi_level_percent": {"Sb 5p": 27, "Sb 5s": 2, "the rest": 71}, "states_at_the_fermi_level_per_eV_per_atom_of_its_element": {"Sb 5s": 0.021, "Sb 5p": 0.33}}, "structure": {"cell": {"a": 4.305, "c": 19.576}, "sites": [["Mg", "4c", 0, 0.5, 0], ["Mg", "4d", 0, 0.5, 0.25], ["Mg", "4e", 0, 0, 0.1264], ["Sb", "4e", 0, 0, 0.3867]], "relaxed_in": "r²SCAN", "starting_structure": "a calculated one from the Alexandria database"}, "ground_state": {"method": "r²SCAN", "program": "our DFT code", "energy_above_hull_meV_per_atom": 143, "magnetic_order": "none"}, "notes_on_the_results": {"notes": ["Within 1.5 eV of the Fermi level the density of states, per eV and atom and averaged over about 0.1 eV, is highest (0.49) at +1.25 eV. Within 1.5 eV of the Fermi level it is lowest (0.24) at +0.65 eV.", "The rest of the states lies in shells that aren't named, such as most elements' outer s, or in no orbital, as between the atoms. At the Fermi level it is so large that the named shells are a poor description. Most metals' empty p shells aren't projected on, so their neighbours' counts and shares take in part of that weight.", "The remaining notes are on the crystal's structure and ground state.", "Another structure of this formula, one from the Materials Project in space group Pm-3m, lies 8 meV per atom below the crystal."]}, "run_times": {"this_property": ["Our DFT code, r²SCAN single point with density of states (8 atoms, 9×9×9 k-mesh, 16×16×16 k-mesh for the density of states): 19 s on 16 vCPUs (AMD EPYC)."]}}